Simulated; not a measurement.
{"formula": "Cs2NaFeCl6", "space_group": "Fm-3m", "property": "relaxed structure and ground state", "method": {"name": "r²SCAN+U+rVV10 (U = 2.5 eV on Fe)", "program": "dft", "in_general": "The crystal is relaxed with density functional theory in a plane-wave PAW code, using r²SCAN+U+rVV10, with spin. That is r²SCAN, a meta-GGA functional, with the nonlocal rVV10 term for dispersion forces and Dudarev's U of 1.4 eV on Ti, 1 eV on V, 1 eV on Cr, 1.7 eV on Mn, 2.5 eV on Fe, 2.3 eV on Co, 2.4 eV on Ni, 2.7 eV on Mo and 3 eV on W. DFT starts from a learned potential's guess (PET-MAD or PET-OMat) where that lies near the starting structure, and from the starting structure too where the guess goes far. A few collinear magnetic orders are tried wherever a moment survives, and the relaxation keeps the starting symmetry unless such an order, or an order of the orbitals, lowers it. All this is at 0 K, for perfectly ordered crystals, without zero-point energy or spin–orbit coupling. Each U acts on the metal's d orbitals, made orthogonal to its neighbours' orbitals. Shinagawa et al. fitted the values to oxides' enthalpies and cathodes' voltages (2026, arXiv:2611.35542), and we refitted V's and Fe's to measured enthalpies, since theirs act on other orbitals and are too strong on these. With a U the d electrons can settle in several states. So where a magnetic ion's electrons have a choice of orbitals, or a magnet has little or no gap, the DFT code searches for the lowest state within the cell. Where its orbitals have less symmetry than the crystal, the atoms are free to follow. Bonding puts some charge into orbitals that are formally empty, most often under 0.4 of an electron for each orbital and spin, but up to about 0.75 in those that point at the anions around trivalent or tetravalent Mn or Ni. So a d shell's printed occupations add up to more than its ion's count, by about 0.3 for a divalent ion in an oxide, 1 for a trivalent one, 2 for a tetravalent one, and 2 to 4.5 where it is formally empty.", "caveats": ["The reference energies of O₂, F₂, Cl₂ and each metal with a U, and most values of U, were fitted to measured formation enthalpies, which may have included this crystal's.", "Iron's U was chosen here to suit measured enthalpies, one measured voltage and the measured band gap of Fe₂O₃."]}, "values": {"volume_Å3_per_atom": 27.04, "density_g_per_cm3": 3.42, "formation_energy_eV_per_atom": -1.846, "band_gap_eV": 2.33, "least_direct_gap_eV": 2.33, "magnetic_order": "antiferromagnetic", "net_spin_moment_μB_per_formula_unit": 0.0, "largest_atomic_spin_moment_μB": 4.09}, "structure": {"cell": {"a": 10.265}, "sites": [["Cs", "8c", 0.25, 0.25, 0.25], ["Na", "4a", 0, 0, 0], ["Fe", "4b", 0.5, 0.5, 0.5], ["Cl", "24e", 0.2664, 0, 0]], "relaxed_in": "r²SCAN+U+rVV10 (U = 2.5 eV on Fe)", "starting_structure": "a measured one from the Crystallography Open Database", "before_relaxation": {"space_group": "Fm-3m", "cell": {"a": 10.34}, "sites": [["Cs", "8c", 0.25, 0.25, 0.25], ["Na", "4a", 0, 0, 0], ["Fe", "4b", 0.5, 0.5, 0.5], ["Cl", "24e", 0.2696, 0, 0]]}}, "measured": ["Measured at 300 K: a = 10.340 Å (Wei et al., Journal of Materials Chemistry C, 2017; COD 7236989). The relaxed volume is 2.2% smaller. In the measured cell, the relaxed fractional coordinates put every atom within 0.04 Å of its measured place."], "notes_on_the_results": {"notes": ["Relaxed Cs₂NaFeCl₆: space group Fm-3m, 10 atoms in the primitive cell, 27.04 Å³ per atom, 3.42 g/cm³", "Neighbours: Cs has 12 Cl at 3.63 Å [CsCl₁₂ cuboctahedron]. Na has 6 Cl at 2.73 Å [NaCl₆ octahedron]. Fe has 6 Cl at 2.40 Å [FeCl₆ octahedron]. Cl has 1 Fe at 2.40 Å, 1 Na at 2.73 Å and 4 Cs at 3.63 Å.", "Formation energy: −1.846 eV per atom, from bcc Cs (space group Im-3m), bcc Na (space group Im-3m), Fe's fitted energy and Cl₂'s fitted energy.", "Magnetism: antiferromagnetic, with no net moment. Spins are opposed in 2/3 of the Fe–Fe pairs at 7.26 Å and in none at 10.27 Å. The spins form alternating (100) layers, 5.1 Å apart. The moments within atomic spheres, whose radii are about 0.4 of each atom's shortest bond and so grow with it, are Fe ±4.09, Cl ±0.10 μB. With these spins parallel, the net moment is 5.00 μB per formula unit, which counts the spin outside the spheres too.", "This is the lowest state found from four collinear starts. On the structure relaxed from parallel spins, rougher runs with fewer k-points give the states these energies in meV per Fe, by the share of Fe–Fe pairs that are opposed: this order (2/3 at 7.26 Å), −5.7; half at 7.26 Å, −4.5; parallel, 0; no moments, +3208. With the full k-points, and relaxed only where that promised a gain, this state lies 5.7 meV per Fe below parallel spins. Relaxing this order promised next to no gain, so its structure is the one to which the parallel start relaxed. In the list, the state at +3208 is a metal.", "Occupations of the d shells' natural orbitals, out of 1 for each spin, with U = 2.5 eV on Fe: Fe, majority 1.00 × 5 and minority 0.32 × 2, 0.08 × 3.", "Band gap (r²SCAN+U+rVV10): 2.33 eV, direct. That is in the zone of the magnetic cell, which is twice as large as the crystal's primitive cell and folds its bands."]}, "run_times": {"this_calculation": ["r²SCAN+U+rVV10 single point, 8 runs (spin-polarised): from 6 s (10 atoms, 3×3×3 k-mesh, light settings) to 16 s (10 atoms, 6×6×6 k-mesh) on 4 vCPUs, summing to 86 s.", "r²SCAN+U+rVV10 single point (20 atoms, 108 k-points, spin-polarised): 27 s on 16 vCPUs (AMD EPYC).", "r²SCAN+U+rVV10 relaxation (10 atoms, 3×3×3 k-mesh, spin-polarised, 5 steps): 15 s on 4 vCPUs (Intel Xeon).", "r²SCAN+U+rVV10 single point (10 atoms, 3×3×3 k-mesh, light settings): 8 s on 4 vCPUs (AMD EPYC).", "r²SCAN+U+rVV10 single point with band energies, 2 runs (20 atoms, 108 k-points, spin-polarised): 14 s (bands at 13 k-points) and 17 s (bands at 30 k-points) on 16 vCPUs (AMD EPYC).", "Together these used 23 vCPU-minutes."]}}